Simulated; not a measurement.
{"interface": "Rh(111) under a silica sheet that faces it with 2 methyl groups and 2 hydroxyl groups", "series": ["Rh(111) under sheets of methylated silica", "Metals under a silica sheet that faces them with 2 methyl groups and 2 hydroxyl groups"], "model": "One (111) layer of cristobalite, Si8O12 in a cell, with four methyl groups on its far side, stands for a low-k film. It takes the lattice of a slab of four metal layers, of which two are held. A real film is amorphous, porous and thicker, and a deposited metal can react with it.", "method": "Plane-wave PAW calculations in the DFT code, at 0 K and with no zero-point energy, in a cell 30 Å high with a dipole correction, and a smooth cutoff centred on 570 eV. The structures were relaxed in r²SCAN+rVV10, with 3×3 k-points and 0.25 eV of Gaussian smearing. The values are single points on those, at that lattice. The functionals have 4×4 or 5×5 k-points and 0.2 eV of Gaussian smearing, extrapolated to none, and a search for lower electronic states. The RPA is on PBEsol's orbitals, without spin, on 3×3 k-points with 0.1 eV of Fermi–Dirac smearing and a screening cutoff of 200 eV.", "search": "The learned potential PET-MAD and D3 relaxed 96 random starts of the sheet on the metal, and 48 of the free one. r²SCAN+rVV10 then relaxed 5 and 4 of the low forms in which the sheet stayed whole, and the lowest of each counts. No reaction of the groups was searched for.", "known_errors": "With 2×2 k-points, or a screening cutoff of 150 eV, the RPA's values moved by up to 0.014 J/m² (4%) in three cases on Ru, and by up to 0.026 (14%) in two on Cu. Finer runs than ours didn't finish. With a methylated sheet raised by 4.5 Å, on Ru and on Cu, it gave within 0.003 J/m² of zero. In five cases another random search moved r²SCAN+rVV10's value by under 1% in four, and by 0.04 J/m² (14%) in one. One sheet lacks the dispersion of a thicker film's deeper layers, so its works are probably low.", "lab_check": "This sort has had no lab check, as a brief search found no measured work of adhesion on a low-k film. The nearest value that we have, compared after ours were known, is 0.8 J/m² for solid Cu on SiO2 at 500 °C (Furuya 1995, doi:10.1063/1.360604, from its abstract). For Cu under the hydroxylated sheet the RPA is 82% below that, and r²SCAN+rVV10 63%, though that silica's surface groups are unknown to us.", "doubts": ["Some of these results are doubtful; see the notes after them."], "result": {"quantity": "the work of adhesion, in J/m²", "about": "It's against the bare metal and the free sheet, each relaxed on that lattice. In each method the sheet was also raised rigidly by 0.2 and 0.5 Å, and the work is the largest on a parabola through those three points, within that range, so a rise of 0 means there or closer.", "values": {"r²SCAN+rVV10": 0.31, "r²SCAN": 0.096, "rev-vdW-DF2": 0.217, "RPBE+D4": 0.378, "RPA": 0.164}, "rise_of_the_sheet_A": {"r²SCAN+rVV10": 0.0, "r²SCAN": 0.2, "rev-vdW-DF2": 0.12, "RPBE+D4": 0.0, "RPA": 0.21}}, "r²SCAN+rVV10": {"area_A2": 80.8, "shortest_distance_to_the_metal_A": {"C": 3.2, "H": 2.35, "O": 2.36, "Si": 3.87}, "work_function_eV": {"bare": 5.24, "covered, which includes the sheet's own dipole": 3.85}, "free_sheets_vacuum_level_on_its_far_side_less_its_near_sides_eV": -0.37, "bader_charge_of_the_sheet_e": -0.07}, "structure": {"about": "Relaxed in r²SCAN+rVV10, in Å.", "cell": [[9.375, 2.32, 0.0], [-6.697, 6.959, 0.0], [0.0, 0.0, 30.0]], "atoms": ["Rh 0.000 -0.000 7.500", "Rh 1.339 -0.773 9.687", "Rh 2.678 -1.549 11.830", "Rh 4.014 -2.307 13.985", "Rh -1.339 2.320 7.500", "Rh 0.000 1.546 9.687", "Rh 1.338 0.773 11.833", "Rh 2.679 -0.008 14.000", "Rh -2.679 4.639 7.500", "Rh -1.339 3.866 9.687", "Rh -0.006 3.089 11.851", "Rh 1.346 2.312 13.980", "Rh -4.018 6.959 7.500", "Rh -2.679 6.186 9.687", "Rh -1.339 5.412 11.826", "Rh -0.001 4.642 13.981", "Rh 1.339 2.320 7.500", "Rh 2.679 1.546 9.687", "Rh 4.017 0.774 11.835", "Rh 5.351 -0.000 13.987", "Rh 0.000 4.639 7.500", "Rh 1.339 3.866 9.687", "Rh 2.676 3.093 11.825", "Rh 4.022 2.314 13.985", "Rh -1.339 6.959 7.500", "Rh 0.000 6.186 9.687", "Rh 1.340 5.409 11.830", "Rh 2.682 4.648 13.982", "Rh 4.018 2.320 7.500", "Rh 5.357 1.546 9.687", "Rh 6.696 0.776 11.830", "Rh 8.040 0.002 13.992", "Rh 2.679 4.639 7.500", "Rh 4.018 3.866 9.687", "Rh 5.360 3.094 11.829", "Rh 6.692 2.315 13.988", "Rh 1.339 6.959 7.500", "Rh 2.679 6.186 9.687", "Rh 4.020 5.414 11.831", "Rh 5.349 4.635 13.981", "Rh 6.697 2.320 7.500", "Rh 8.036 1.546 9.687", "Rh 9.368 0.775 11.833", "Rh 10.716 0.003 13.995", "Rh 5.357 4.639 7.500", "Rh 6.697 3.866 9.687", "Rh 8.037 3.100 11.858", "Rh 9.388 2.309 13.998", "Rh 4.018 6.959 7.500", "Rh 5.357 6.186 9.687", "Rh 6.705 5.409 11.849", "Rh 8.048 4.632 14.089", "Si 0.836 6.619 18.705", "Si -0.117 9.474 19.381", "O 0.831 8.180 19.137", "O 2.350 6.064 18.871", "O -0.104 5.806 19.763", "C 0.281 6.436 16.967", "H 1.000 6.976 16.327", "H -0.707 6.881 16.811", "H 0.250 5.391 16.644", "C -0.488 9.643 21.178", "H -1.073 8.785 21.519", "H 0.432 9.678 21.764", "H -1.066 10.544 21.386", "Si -3.057 9.656 18.534", "Si -3.340 12.331 19.941", "O -3.336 10.717 19.747", "O -1.466 9.324 18.496", "O -3.823 8.268 18.861", "C -3.632 10.329 16.931", "H -3.494 9.544 16.168", "H -3.069 11.217 16.628", "H -4.697 10.572 16.960", "C -3.780 12.699 21.690", "H -3.778 13.773 21.884", "H -4.777 12.317 21.917", "H -3.073 12.229 22.376", "Si 5.478 6.882 18.409", "Si 4.230 9.660 18.766", "O 4.630 8.222 18.124", "O 6.964 7.272 18.891", "O 4.835 5.967 19.584", "O 5.568 5.989 17.040", "H 5.260 6.379 16.194", "C 3.561 9.469 20.474", "H 3.247 10.437 20.874", "H 2.709 8.791 20.499", "H 4.342 9.079 21.133", "Si 1.897 11.346 17.915", "Si 1.637 13.770 19.629", "O 2.411 12.703 18.652", "O 3.139 10.336 17.747", "O 0.722 10.768 18.865", "O 1.255 11.676 16.442", "H 0.373 12.106 16.541", "C 1.325 13.083 21.306", "H 0.849 13.834 21.940", "H 0.668 12.216 21.253", "H 2.259 12.782 21.784"]}, "notes_on_the_results": {"doubts": ["In r²SCAN+rVV10 one of the cells is magnetic, with 18.5 μB in all.", "In r²SCAN one of the cells is magnetic, with 18.7 μB in all.", "In RPBE+D4 the DFT code warned of dispersion_reference_change.", "In RPA the DFT code warned of large_rpa_mesh_correction."]}, "run_times": ["r²SCAN+rVV10 relaxation of a bulk crystal, in the DFT code (4 atoms): 16 s on 8 vCPUs (AMD EPYC).", "r²SCAN+rVV10 relaxation, in the DFT code (52 atoms): 11 s on one H200.", "relaxations with the learned potential PET-MAD and D3, and not DFT, 2 runs (48 to 100 atoms): 309 to 795 s each on 16 vCPUs (AMD EPYC).", "r²SCAN+rVV10 relaxation, in the DFT code, 9 runs (48 to 100 atoms): 38 to 356 s each on 16 vCPUs (AMD EPYC).", "r²SCAN+rVV10 single point, in the DFT code, 5 runs (48 to 100 atoms): 13 to 106 s each on one H200.", "r²SCAN+rVV10 single point, in the DFT code (52 atoms): 406 s on 32 vCPUs (AMD EPYC).", "r²SCAN single point, in the DFT code, 3 runs (48 to 100 atoms): 14 to 106 s each on one H200.", "r²SCAN single point, in the DFT code (100 atoms): 99 s on one H100.", "r²SCAN single point, in the DFT code (52 atoms): 394 s on 32 vCPUs (AMD EPYC).", "rev-vdW-DF2 single point, in the DFT code, 4 runs (48 to 100 atoms): 13 to 32 s each on one H200.", "rev-vdW-DF2 single point, in the DFT code (52 atoms): 73 s on 32 vCPUs (AMD EPYC).", "RPBE+D4 single point, in the DFT code, 4 runs (48 to 100 atoms): 9 to 37 s each on one H200.", "RPBE+D4 single point, in the DFT code (52 atoms): 73 s on 32 vCPUs (AMD EPYC).", "RPA@PBEsol single point, in the DFT code, 5 runs (48 to 100 atoms): 78 to 426 s each on one H200."]}